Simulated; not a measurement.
{"material": "amorphous As₄₈Te₅₂", "nominal_atomic_percent": {"As": 48.0, "Te": 52.0}, "how_its_cells_were_made": "A learned potential (a NEP) cooled 6 melts of about 100 atoms (starting temperature 1200 K) at 0.7 K/ps, under 0.3 GPa, and another, PET-MAD, annealed them. VASP, in r²SCAN+rVV10 without spin, then relaxed each glass's atoms and volume at 0 K. The melts were cooled under a load, which was chosen to bring six trial glasses near their measured densities. So fast a quench leaves more disorder than a real glass has, and the composition may really crystallise or unmix.", "cell": "Number 6 of 6. One cell's values scatter about the glass's.", "atoms_in_the_cell": {"As": 48, "Te": 52}, "structure": {"method": "A learned potential's quench, last relaxed in r²SCAN+rVV10 by our DFT code.", "cubic_cell_side_angstrom": 14.798, "positions_angstrom": {"As": [[14.27, 14.11, 6.04], [13.38, 11.92, 12.93], [6.56, 9.22, 1.54], [12.2, 8.35, 9.12], [4.04, 6.48, 5.36], [14.43, 0.33, 13.58], [9.16, 7.2, 11.22], [8.77, 12.69, 6.69], [8.95, 9.53, 8.56], [13.62, 1.69, 8.82], [2.6, 5.54, 8.74], [4.71, 2.09, 14.46], [4.77, 5.65, 7.54], [3.6, 7.52, 1.8], [10.62, 3.45, 7.66], [2.78, 6.17, 14.71], [0.09, 3.47, 7.56], [10.41, 8.93, 0.34], [0.1, 12.85, 11.17], [3.92, 13.12, 14.71], [13.46, 3.29, 5.55], [1.1, 10.94, 8.04], [14.53, 5.92, 11.53], [12.27, 13.97, 13.69], [8.58, 5.74, 14.72], [11.93, 8.45, 6.66], [14.03, 11.02, 9.71], [6.62, 13.88, 7.15], [8.86, 9.68, 11.04], [10.27, 4.59, 4.35], [6.5, 5.89, 1.24], [1.88, 1.83, 6.94], [0.27, 11.75, 14.73], [10.07, 11.61, 3.47], [7.56, 2.04, 8.96], [4.38, 9.36, 0.27], [0.49, 14.14, 0.86], [6.37, 9.81, 11.05], [12.05, 1.56, 6.89], [8.83, 0.71, 13.71], [9.25, 12.13, 1.16], [7.73, 3.73, 7.06], [1.15, 8.47, 7.61], [6.88, 11.7, 1.6], [9.99, 7.26, 8.89], [11.85, 5.05, 6.22], [10.49, 6.62, 1.31], [0.58, 0.04, 8.14]], "Te": [[13.64, 3.2, 2.02], [8.92, 2.42, 5.13], [6.31, 12.28, 10.23], [6.69, 3.46, 2.25], [13.27, 13.9, 2.59], [12.09, 11.02, 6.21], [3.56, 3.47, 3.43], [8.5, 14.62, 1.41], [3.38, 11.29, 1.76], [8.58, 3.39, 11.01], [5.13, 3.16, 6.56], [2.24, 11.53, 11.9], [13.28, 10.83, 1.66], [1.01, 8.31, 11.61], [8.46, 6.32, 5.09], [6.28, 12.16, 13.89], [11.91, 8.67, 12.98], [6.38, 0.99, 12.71], [6.01, 0.33, 4.94], [1.87, 5.06, 5.01], [0.87, 11.84, 5.56], [11.22, 4.24, 10.08], [4.53, 0.27, 1.57], [11.95, 12.29, 8.68], [9.51, 0.39, 8.45], [5.12, 11.75, 6.57], [0.99, 0.87, 4.57], [14.21, 8.3, 0.86], [5.19, 5.77, 13.74], [9.08, 3.16, 0.84], [7.91, 8.57, 14.17], [10.03, 13.91, 4.73], [13.63, 6.1, 9.05], [1.61, 3.26, 11.97], [12.41, 5.91, 13.04], [3.39, 7.11, 10.8], [2.14, 3.9, 1.06], [2.97, 0.98, 12.78], [9.14, 13.28, 12.23], [7.07, 6.11, 10.0], [3.69, 11.76, 9.26], [13.93, 2.87, 14.05], [3.36, 13.67, 5.24], [3.29, 3.19, 9.67], [14.28, 7.82, 5.67], [3.19, 8.88, 5.98], [6.42, 8.61, 8.64], [11.39, 14.63, 11.3], [11.56, 1.36, 2.09], [1.38, 8.41, 2.83], [7.87, 10.88, 4.83], [9.65, 8.13, 3.3]]}}, "density": {"method": "The volume that VASP's r²SCAN+rVV10 gave after the learned potential's quench.", "known_error": "It was about 4% under the measured density in 32 chalcogenide glasses and films.", "g_per_cm3": 5.24}, "thermal_conductivity": {"method": "Calculated by the harmonic theory of Allen and Feldman, in r²SCAN+rVV10 without spin, by our plane-wave PAW DFT code. That relaxed the cell's atoms again at its volume, to 0.003 eV/Å, and found its force constants by perturbation theory, at 300 eV and Γ. They were interpolated to 4×4×4 wavevectors, with the long-ranged forces of the Born charges. A mode's diffusivity sums its couplings to the others by the heat flux, and we gave that sum's delta function a Gaussian's standard deviation of 0.32 meV, which is four spacings of the lower half of the modes. The modes have Bose–Einstein statistics, and the structure is frozen at every temperature. Anharmonicity, the long free paths of sound waves, any electrons' heat and a film's interfaces are left out.", "known_error": "It usually reads low, and it failed its check on changes. For about 35 chalcogenide glasses and films at room temperature, it gave a median of about 0.75 of the measured value, and 0.6 to 1.15 for eight in ten. Most bulk selenides read about 0.7, as did Ge₂Sb₂Te₅, the best-measured film, while one laboratory's films and two Te-rich glasses mostly read high. It followed the changes among bulk Ge–Ga–Se glasses, but among like tellurides it did worse than assuming none. Other temperatures are unchecked, and many such glasses soften or crystallise below 600 K.", "at_300_k_w_per_m_k": 0.127, "along_x_y_and_z_at_300_k_w_per_m_k": [0.148, 0.131, 0.102], "by_temperature_w_per_m_k": {"100 K": 0.119, "150 K": 0.124, "200 K": 0.125, "250 K": 0.126, "300 K": 0.127, "400 K": 0.127, "500 K": 0.127, "600 K": 0.128}}, "dielectric_response": {"method": "Perturbation theory in r²SCAN+rVV10 by our DFT code, on one shifted k-point, with the ions' part from the harmonic modes at Γ. One soft mode can dominate that part in a cell.", "known_error": "These weren't checked against measurements, and defect levels in a quenched cell's gap can inflate them. In 99 chalcogenide cells the electronic constant was a median 6% above that of a method in VASP, and the static one 9%. In this cell, the program warned that the k-points may be too few for this response.", "electronic_dielectric_constant": 15.5, "static_dielectric_constant": 24.0, "mean_born_charges_e": {"As": 0.54, "Te": -0.5}}, "run_times": ["r²SCAN+rVV10 relaxation, perturbation theory with a field and Allen–Feldman sums in our DFT code (100 atoms): 2,876 s on 16 vCPUs (AMD EPYC)."]}